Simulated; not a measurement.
{"formula": "W2N3", "space_group": "Cm", "property": "band gap", "method": {"name": "HSE06, without phonons or spin–orbit coupling, but for the values that name the coupling", "program": "dft", "known_error": "In our tests HSE06 closed several narrow gaps, of up to 0.3 eV, and an optical one of 0.75 eV. A zero can also be false where the real crystal has a lower symmetry."}, "notes": ["The calculation keeps the crystal's symmetry, so it could miss a gap that needs orbitals or charges to order, or atoms to pair."], "caution": "The crystal's structure or ground state is in some doubt; see the notes after the results.", "structure": {"cell": {"a": 4.991, "b": 8.591, "c": 5.342, "beta": 108.34}, "sites": [["W", "2a", 0, 0, 0], ["W", "2a", 0.1854, 0, 0.5372], ["W", "4b", 0.015, 0.3315, 0.0245], ["N", "2a", 0.5833, 0, 0.7657], ["N", "2a", 0.7736, 0, 0.268], ["N", "4b", 0.0989, 0.1665, 0.763], ["N", "4b", 0.2547, 0.1581, 0.2658]], "relaxed_in": "r²SCAN", "starting_structure": "a calculated one from the Materials Project"}, "values": {"band_gap_eV": 0.0, "band_gap_with_spin_orbit_eV": 0.0}, "ground_state": {"method": "r²SCAN", "program": "dft", "energy_above_hull_meV_per_atom": 0, "band_gap_eV": 0.0, "band_gap_with_spin_orbit_eV": 0.0, "magnetic_order": "none"}, "notes_on_the_results": {"notes": ["The valence and conduction bands overlap, by at least 0.34 eV.", "When HSE06 is made self-consistent with spin–orbit coupling, any gap is still under 0.05 eV.", "The remaining notes are on the crystal's structure and ground state.", "The ground state's bands, in r²SCAN, touch or overlap only slightly, and that functional can close a real gap."]}, "run_times": {"this_property": ["HSE06 single point with band energies (10 atoms, 180 k-points, bands at 6 k-points): 90 s on 16 vCPUs (AMD EPYC).", "HSE06 single point (10 atoms, 180 k-points): 45 s on 16 vCPUs (AMD EPYC).", "HSE06+SOC single point with band energies (10 atoms, 180 k-points, bands at 1 k-point): 9.3 min on 16 vCPUs (AMD EPYC).", "Together these used 3.1 vCPU-hours."]}}